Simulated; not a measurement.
{"formula": "NbV2Rh3", "space_group": "P4/mmm", "property": "plasma frequency and Fermi velocity", "method": {"name": "r²SCAN", "program": "The DFT code and BoltzTraP2 26.3.1", "known_error": "In our tests on 28 metals, its plasma frequencies missed the measured ones by 13% in the median and were mostly too high, most of all in the magnets Fe and FeSn, at 1.7 and 2.6 times the measured."}, "notes": ["BoltzTraP2 interpolated the bands from 5525 irreducible k-points. The sums over the Fermi surface are at 300 K, without spin–orbit coupling. The plasma frequency is Drude's, unscreened. All electrons are taken to have one mean free path λ, which isn't calculated. Correlations that make electrons heavier are left out.", "These are the figures of the magnetic order that is given, and can change much with that order.", "The remaining notes are on the crystal's structure and ground state.", "r²SCAN can give a metal moments that are too large, or that the real one lacks, and can choose the wrong order."], "values": {"plasma_frequency_eV": 5.25, "rms_fermi_velocity_1e5_m_per_s": 4.59, "resistivity_times_mean_free_path_1e-16_ohm_m2": 9.06, "lowest_plasma_frequency_eV": 3.64, "highest_plasma_frequency_eV": 5.9, "resistivity_times_mean_free_path_along_best_axis_1e-16_ohm_m2": 7.2, "resistivity_times_mean_free_path_along_worst_axis_1e-16_ohm_m2": 18.8}, "structure": {"cell": {"a": 2.795, "c": 10.97}, "sites": [["Nb", "1a", 0, 0, 0], ["V", "2g", 0, 0, 0.338], ["Rh", "1d", 0.5, 0.5, 0.5], ["Rh", "2h", 0.5, 0.5, 0.1853]], "relaxed_in": "r²SCAN", "starting_structure": "a calculated one from the Alexandria database"}, "ground_state": {"method": "r²SCAN", "program": "dft", "energy_above_hull_meV_per_atom": 43, "magnetic_order": "antiferromagnetic"}, "notes_on_the_results": {"notes": ["The plasma frequency is 5.90 eV in the ab plane and 3.64 along c, with a root mean square of 5.25. On their own k-mesh, these sums have 0.72 states per eV and atom at the Fermi level.", "The resistivity times λ is 7.20 × 10⁻¹⁶ Ω m² in the ab plane and 18.8 along c, with a harmonic mean of 9.06."]}, "run_times": {"this_property": ["r²SCAN single point with band energies, 28 runs (12 atoms, 800 k-points, spin-polarised): from 28 s (bands at 135 k-points) to 65 s (bands at 425 k-points) on 16 vCPUs (AMD EPYC), summing to 24 min.", "BoltzTraP2, band interpolation and Boltzmann transport, 5 runs (12 atoms, 36 bands): from 14 s (77 irreducible k-points) to 72 s (2,028 irreducible k-points) on 4 vCPUs (AMD EPYC), summing to 2.5 min.", "BoltzTraP2, band interpolation and Boltzmann transport (12 atoms, 36 bands, 5,525 irreducible k-points): 3.3 min on 32 vCPUs (AMD EPYC).", "Together these used 8.2 vCPU-hours."]}}